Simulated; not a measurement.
{"series": "Monolayers of CuInP₂S₆'s type, with X, Al and S", "what_changes": "the element X", "about": "These values are gathered from the members' own records, and the series may have further members that aren't given here. A pair of members is compared in the methods that have both. The methods disagree on it if two put it in opposite orders, each by more than any stated margin, and it's otherwise too close to tell if one is within that margin. Signs are counted likewise. A percentage is null where the mean size is within the margin. Agreement between methods doesn't show that they're right.", "quantities": [{"quantity": "the size of the polarisation, in pC/m", "methods_and_checks": ["Plane-wave PAW DFT in VASP, for free-standing layers with static nuclei, each in its method's own structure. Any values in HSE06 or the RPA are instead single points on the r²SCAN+rVV10 structures. Each layer's type of structure is assumed, and it may never have been made in that form. The cell is hexagonal, with 10 atoms. The polar shift is the height of the mobile ion (Cu or Ag) over the middle of the chalcogens' two planes. The barrier is the top of the path over the polar form, with that form's lattice held. Polarisations, energies and gaps weren't checked against measurements. r²SCAN+rVV10's polar displacements are 21% off those measured in bulk crystals."], "members": [{"member": "AgAlP₂S₆", "r²SCAN+rVV10": 0.0, "r²SCAN": 0.0, "PBEsol": 0.0, "LDA": 0.0}, {"member": "CuAlP₂S₆", "note": "In r²SCAN+rVV10, r²SCAN, PBEsol and LDA another form lies lower.", "r²SCAN+rVV10": 5.67, "r²SCAN": 5.87, "PBEsol": 5.29, "LDA": 5.22, "HSE06": 5.86}], "agreement": {"margin": 0.1, "all methods": {"on_each_member's_sign": {"agree": 1, "disagree": 0, "too_close_to_tell": 1}, "on_each_pair's_order": {"agree": 1, "disagree": 0}}, "r²SCAN against r²SCAN+rVV10": {"on_each_member's_sign": {"agree": 1, "disagree": 0, "too_close_to_tell": 1}, "on_each_pair's_order": {"agree": 1, "disagree": 0}, "mean_difference": 0.1, "mean_absolute_difference_as_percent_of_the_mean_size": 3.5, "mean_absolute_difference_in_changes_between_members_as_percent_of_their_mean_size": 3.5}, "PBEsol against r²SCAN+rVV10": {"on_each_member's_sign": {"agree": 1, "disagree": 0, "too_close_to_tell": 1}, "on_each_pair's_order": {"agree": 1, "disagree": 0}, "mean_difference": -0.19, "mean_absolute_difference_as_percent_of_the_mean_size": 6.7, "mean_absolute_difference_in_changes_between_members_as_percent_of_their_mean_size": 6.7}, "LDA against r²SCAN+rVV10": {"on_each_member's_sign": {"agree": 1, "disagree": 0, "too_close_to_tell": 1}, "on_each_pair's_order": {"agree": 1, "disagree": 0}, "mean_difference": -0.225, "mean_absolute_difference_as_percent_of_the_mean_size": 7.9, "mean_absolute_difference_in_changes_between_members_as_percent_of_their_mean_size": 7.9}}}, {"quantity": "the energy with no polar shift over the polar form's, on that form's lattice, in meV per cell", "methods_and_checks": ["Plane-wave PAW DFT in VASP, for free-standing layers with static nuclei, each in its method's own structure. Any values in HSE06 or the RPA are instead single points on the r²SCAN+rVV10 structures. Each layer's type of structure is assumed, and it may never have been made in that form. The cell is hexagonal, with 10 atoms. The polar shift is the height of the mobile ion (Cu or Ag) over the middle of the chalcogens' two planes. The barrier is the top of the path over the polar form, with that form's lattice held. Polarisations, energies and gaps weren't checked against measurements. r²SCAN+rVV10's polar displacements are 21% off those measured in bulk crystals."], "members": [{"member": "AgAlP₂S₆", "r²SCAN+rVV10": -0.01, "r²SCAN": -0.04, "PBEsol": 0.0, "LDA": 0.0}, {"member": "CuAlP₂S₆", "note": "In r²SCAN+rVV10, r²SCAN, PBEsol and LDA another form lies lower.", "r²SCAN+rVV10": 169.1, "r²SCAN": 220.62, "PBEsol": 139.04, "LDA": 121.73, "HSE06": 143.46}], "agreement": {"margin": 0.5, "all methods": {"on_each_member's_sign": {"agree": 1, "disagree": 0, "too_close_to_tell": 1}, "on_each_pair's_order": {"agree": 1, "disagree": 0}}, "r²SCAN against r²SCAN+rVV10": {"on_each_member's_sign": {"agree": 1, "disagree": 0, "too_close_to_tell": 1}, "on_each_pair's_order": {"agree": 1, "disagree": 0}, "mean_difference": 25.7, "mean_absolute_difference_as_percent_of_the_mean_size": 30.5, "mean_absolute_difference_in_changes_between_members_as_percent_of_their_mean_size": 30.5}, "PBEsol against r²SCAN+rVV10": {"on_each_member's_sign": {"agree": 1, "disagree": 0, "too_close_to_tell": 1}, "on_each_pair's_order": {"agree": 1, "disagree": 0}, "mean_difference": -15.0, "mean_absolute_difference_as_percent_of_the_mean_size": 17.8, "mean_absolute_difference_in_changes_between_members_as_percent_of_their_mean_size": 17.8}, "LDA against r²SCAN+rVV10": {"on_each_member's_sign": {"agree": 1, "disagree": 0, "too_close_to_tell": 1}, "on_each_pair's_order": {"agree": 1, "disagree": 0}, "mean_difference": -23.7, "mean_absolute_difference_as_percent_of_the_mean_size": 28.0, "mean_absolute_difference_in_changes_between_members_as_percent_of_their_mean_size": 28.0}}}, {"quantity": "the polar shift, in Å", "methods_and_checks": ["Plane-wave PAW DFT in VASP, for free-standing layers with static nuclei, each in its method's own structure. Any values in HSE06 or the RPA are instead single points on the r²SCAN+rVV10 structures. Each layer's type of structure is assumed, and it may never have been made in that form. The cell is hexagonal, with 10 atoms. The polar shift is the height of the mobile ion (Cu or Ag) over the middle of the chalcogens' two planes. The barrier is the top of the path over the polar form, with that form's lattice held. Polarisations, energies and gaps weren't checked against measurements. r²SCAN+rVV10's polar displacements are 21% off those measured in bulk crystals."], "members": [{"member": "AgAlP₂S₆", "r²SCAN+rVV10": 0.004, "r²SCAN": 0.001, "PBEsol": 0.0, "LDA": 0.001}, {"member": "CuAlP₂S₆", "note": "In r²SCAN+rVV10, r²SCAN, PBEsol and LDA another form lies lower.", "r²SCAN+rVV10": 1.255, "r²SCAN": 1.299, "PBEsol": 1.249, "LDA": 1.249}], "agreement": {"margin": 0.01, "all methods": {"on_each_member's_sign": {"agree": 1, "disagree": 0, "too_close_to_tell": 1}, "on_each_pair's_order": {"agree": 1, "disagree": 0}}, "r²SCAN against r²SCAN+rVV10": {"on_each_member's_sign": {"agree": 1, "disagree": 0, "too_close_to_tell": 1}, "on_each_pair's_order": {"agree": 1, "disagree": 0}, "mean_difference": 0.0205, "mean_absolute_difference_as_percent_of_the_mean_size": 3.7, "mean_absolute_difference_in_changes_between_members_as_percent_of_their_mean_size": 3.8}, "PBEsol against r²SCAN+rVV10": {"on_each_member's_sign": {"agree": 1, "disagree": 0, "too_close_to_tell": 1}, "on_each_pair's_order": {"agree": 1, "disagree": 0}, "mean_difference": -0.005, "mean_absolute_difference_as_percent_of_the_mean_size": 0.8, "mean_absolute_difference_in_changes_between_members_as_percent_of_their_mean_size": 0.2}, "LDA against r²SCAN+rVV10": {"on_each_member's_sign": {"agree": 1, "disagree": 0, "too_close_to_tell": 1}, "on_each_pair's_order": {"agree": 1, "disagree": 0}, "mean_difference": -0.0045, "mean_absolute_difference_as_percent_of_the_mean_size": 0.7, "mean_absolute_difference_in_changes_between_members_as_percent_of_their_mean_size": 0.2}}}, {"quantity": "the gap, in eV", "methods_and_checks": ["Plane-wave PAW DFT in VASP, for free-standing layers with static nuclei, each in its method's own structure. Any values in HSE06 or the RPA are instead single points on the r²SCAN+rVV10 structures. Each layer's type of structure is assumed, and it may never have been made in that form. The cell is hexagonal, with 10 atoms. The polar shift is the height of the mobile ion (Cu or Ag) over the middle of the chalcogens' two planes. The barrier is the top of the path over the polar form, with that form's lattice held. Polarisations, energies and gaps weren't checked against measurements. r²SCAN+rVV10's polar displacements are 21% off those measured in bulk crystals."], "members": [{"member": "AgAlP₂S₆", "r²SCAN+rVV10": 2.485, "r²SCAN": 2.466, "PBEsol": 2.035, "PBEsol with spin–orbit coupling": 2.029, "LDA": 2.034, "HSE06": 3.174}, {"member": "CuAlP₂S₆", "note": "In r²SCAN+rVV10, r²SCAN, PBEsol and LDA another form lies lower.", "r²SCAN+rVV10": 2.65, "r²SCAN": 2.614, "PBEsol": 2.214, "PBEsol with spin–orbit coupling": 2.21, "LDA": 2.283, "HSE06": 3.375}], "agreement": {"margin": 0.02, "all methods": {"on_each_member's_sign": {"agree": 2, "disagree": 0}, "on_each_pair's_order": {"agree": 1, "disagree": 0}}, "r²SCAN against r²SCAN+rVV10": {"on_each_member's_sign": {"agree": 2, "disagree": 0}, "on_each_pair's_order": {"agree": 1, "disagree": 0}, "mean_difference": -0.0275, "mean_absolute_difference_as_percent_of_the_mean_size": 1.1, "mean_absolute_difference_in_changes_between_members_as_percent_of_their_mean_size": 10.3}, "PBEsol against r²SCAN+rVV10": {"on_each_member's_sign": {"agree": 2, "disagree": 0}, "on_each_pair's_order": {"agree": 1, "disagree": 0}, "mean_difference": -0.443, "mean_absolute_difference_as_percent_of_the_mean_size": 17.3, "mean_absolute_difference_in_changes_between_members_as_percent_of_their_mean_size": 8.5}, "PBEsol with spin–orbit coupling against r²SCAN+rVV10": {"on_each_member's_sign": {"agree": 2, "disagree": 0}, "on_each_pair's_order": {"agree": 1, "disagree": 0}, "mean_difference": -0.448, "mean_absolute_difference_as_percent_of_the_mean_size": 17.4, "mean_absolute_difference_in_changes_between_members_as_percent_of_their_mean_size": 9.7}, "LDA against r²SCAN+rVV10": {"on_each_member's_sign": {"agree": 2, "disagree": 0}, "on_each_pair's_order": {"agree": 1, "disagree": 0}, "mean_difference": -0.409, "mean_absolute_difference_as_percent_of_the_mean_size": 15.9, "mean_absolute_difference_in_changes_between_members_as_percent_of_their_mean_size": 50.9}, "HSE06 against r²SCAN+rVV10": {"on_each_member's_sign": {"agree": 2, "disagree": 0}, "on_each_pair's_order": {"agree": 1, "disagree": 0}, "mean_difference": 0.707, "mean_absolute_difference_as_percent_of_the_mean_size": 27.5, "mean_absolute_difference_in_changes_between_members_as_percent_of_their_mean_size": 21.8}}}]}